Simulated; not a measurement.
{"formula": "Sr2InBi4", "space_group": "I4/mmm", "property": "optical response and colour of a metal", "method": {"name": "r²SCAN+rVV10", "program": "dft", "known_error": "In our tests on 21 metals, its reflectance near 633 nm missed the measured one by 4 percentage points in the median, but by 19 to 28 in copper, TiN and AuAl₂, and in an earlier test by 38 in VN."}, "notes": ["The spectrum is that of independent particles, without local fields or spin–orbit coupling. The free electrons' damping isn't calculated, but taken as 0.1 eV. The transitions between bands are smeared by 0.1 eV, and their lifetimes, which would smooth peaks and dips, are left out.", "A reflectance is a flat surface's at normal incidence, and the colour is that of its mirror reflection in daylight. They and ε are means over polarisations. The film is free-standing and has that mean ε, and the sunlight is AM1.5G. The sphere is far smaller than the wavelength, and a value for a range is a mean over photon energy.", "The lowest plasmon is taken as the first energy at which ε₁ rises through zero with an ε₂ under 2, or under 5 if that zero is sharp. The strongest peak of energy loss can lie far higher. Over 8 eV ε₁ often grazes zero, so the plasmon can be many eV wide, and another zero could have counted. Its energy hasn't been tested against measurement."], "structure": {"cell": {"a": 6.809, "c": 10.229}, "sites": [["Sr", "4c", 0, 0.5, 0], ["In", "2a", 0, 0, 0], ["Bi", "8f", 0.25, 0.25, 0.25]], "relaxed_in": "r²SCAN+rVV10", "starting_structure": "a calculated one from the Alexandria database"}, "values": {"unscreened_plasma_energy_of_free_electrons_eV": 5.77, "least_unscreened_plasma_energy_over_polarisations_eV": 2.54, "polarisation_of_plasmon_and_onset": "across c", "lowest_plasmon_eV": 11.21, "interband_onset_eV": null, "reflectance_percent": {"450 nm": 68, "550 nm": 70, "633 nm": 73, "650 nm": 73}, "permittivity_at_633_nm": {"ε1": -12, "ε2": 12}, "interband_ε2": {"0.5 eV": 73, "0.75 eV": 35, "1 eV": 27, "1.25 eV": 24, "1.5 eV": 16, "2 eV": 11, "3 eV": 4.4, "5 eV": 5.7}, "plasmonic_quality_−ε1/ε2_at_633_nm": 1.0, "colour_CIELAB": {"L*": 87, "a*": 1, "b*": 2, "C*": 2}, "sunlight_absorbed_by_an_opaque_piece_percent": 27, "daylight_through_a_10_nm_film_percent": 35, "width_of_hyperbolic_range_eV": 0.07, "absorption_of_a_small_sphere_in_water_um2_per_um3": {"400 to 700 nm": 20, "700 to 1350 nm": 2.9}, "mean_interband_ε2_from_800_to_2500_nm": 31}, "ground_state": {"method": "r²SCAN+rVV10", "program": "dft", "energy_above_hull_meV_per_atom": 77, "magnetic_order": "none"}, "notes_on_the_results": {"notes": ["The free electrons' plasma energy is 5.77 eV (6.8 across c and 2.5 along c). The plasmon is given for light polarised across c, where the crystal conducts best. With the transitions between bands, the lowest plasmon lies at 11.21 eV, where that polarisation's ε₁ rises through zero and ε₂, with the free electrons' part, is 0.54.", "Up to 8 eV, the mean ε₂ of the transitions between bands has a local peak of 6.0 at 4.0 eV. For light polarised across c, the ε₂ of the transitions between bands is already over 1 at 0.3 eV, the lowest energy that is looked at, so no onset is given. A clear window, in which it stays under 1 just above the plasmon, is looked for only where the plasmon lies under 5 eV.", "At 633 nm, by axis, ε is −17 + 8.7i across c and −1.8 + 18i along c. Depending on the polarisation, it reflects 82% across c and 54% along c, a contrast of 28 points.", "Between 0.5 and 5 eV, a small sphere of it in water absorbs with its most prominent peak at 3.50 eV, where its cross-section for each volume is 90 μm² per μm³ and ε is −3.2 + 3.1i for the polarisation that absorbs most. The sphere's plasmon needs ε₁ near −3.5 and a small ε₂.", "From 0.68 eV to 0.75 eV the crystal is hyperbolic: ε₁ is negative for one polarisation and positive for another, and in both larger in size than ε₂. The loss matters least at 0.72 eV, where ε is −121 + 56i across c and 23 + 22i along c. Its lower end is set by the positive ε₁, and just beyond it ε is 19 + 19i along c. Its upper end is set by the positive ε₁, and just beyond it ε is 25 + 25i along c."]}, "run_times": {"this_property": ["r²SCAN+rVV10 single point with independent-particle optics (7 atoms, 245 k-points, 123 bands, k·p interpolation between the k-points): 78 s on 4 vCPUs (AMD EPYC)."]}}